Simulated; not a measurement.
{"formula": "LiCrF4", "space_group": "I4_1md", "property": "relaxed structure and formation energy", "method": {"name": "r²SCAN+U (U = 1 eV on Cr)", "program": "dft", "known_error": "On oxides and halides with a U in our tests, it missed measured formation enthalpies by 0.03 eV per atom and volumes by 1% on average. Its competing phases and elements may have used any of our builds. Put on one zero, their energies agreed within 0.13 meV per atom in nine of ten, but about one magnetic run in fifty ended in another state."}, "notes": ["A learned potential took the relaxation's first steps, and DFT finished it. No distortion of lower symmetry was looked for, except any that an order of spins or orbitals brings, so the crystal may be unstable against one.", "The hull is built from a list of measured and predicted phases of these elements, in the same method. Most of those were relaxed by a learned potential and then loosely by DFT, which in a few left the potential's cell as it was.", "The energies of the metals with a U, and of O₂, F₂ and Cl₂, each have a shift that is fitted to measured formation enthalpies.", "In our tests on fluorides of Cr and Co, the method favoured the metal's higher valence by about 0.2 eV per metal atom, which bears on the energy above the hull.", "A label such as F1 counts that element's sites, in the structure's order.", "The formation energy is relative to bcc Li, Cr's fitted energy and F₂'s fitted energy.", "In our tests on five chlorides and bromides, the gap in r²SCAN with a U was up to 1.5 eV too narrow. We have tested no fluoride, whose gap may be several eV too narrow.", "r²SCAN+U can choose the wrong magnetic order, or give one to a crystal that really has none."], "caution": "Some of these results are doubtful; see the notes after them.", "structure": {"cell": {"a": 6.449, "c": 6.013}, "sites": [["Li", "4a", 0, 0, 0], ["Cr", "4a", 0, 0, 0.4756], ["F", "8b", 0, 0.1984, 0.2517], ["F", "8b", 0, 0.1992, 0.7245]], "relaxed_in": "r²SCAN+U (U = 1 eV on Cr)", "before_relaxation": {"source": "a calculated one from the Alexandria database", "space_group": "I4_1md", "cell": {"a": 6.578, "c": 6.16}, "sites": [["Li", "4a", 0, 0, 0], ["Cr", "4a", 0, 0, 0.4754], ["F", "8b", 0, 0.1979, 0.252], ["F", "8b", 0, 0.1986, 0.7233]]}}, "values": {"formation_energy_eV_per_atom": -3.108, "energy_above_hull_meV_per_atom": 0, "band_gap_eV": 3.46, "gap_is_direct": false, "least_direct_gap_eV": 3.5, "density_g_per_cm3": 3.58, "volume_Å3_per_atom": 10.42, "magnetic_order": "ferromagnetic", "kind_of_order_is_decided_in_this_method": false, "net_moment_μB_per_formula_unit": 3.0, "dimensions_of_bonding": 3, "is_polar": true, "nearest_neighbours_Å": {"Cr–F": 1.86, "Li–F": 1.94}, "neighbours": {"Li": "6 F (2 at 1.94, 2 at 1.98 and 2 at 2.10 Å) [LiF₆ octahedron, angles 76 to 102°]", "Cr": "6 F (2 at 1.86, 2 at 1.94 and 2 at 1.97 Å) [CrF₆ octahedron, angles 81 to 96°]", "F1": "1 Cr at 1.86 Å and 2 Li at 1.94 and 1.98 Å", "F2": "2 Cr at 1.94 and 1.97 Å and 1 Li at 2.10 Å"}, "shortest_distances_of_other_pairs_Å": {"Li–Cr": 2.86, "Li–Li": 3.56, "Cr–Cr": 3.56}, "lowest_mixture_of_other_formulas": [{"formula": "Li3CrF6", "space_group": "C2/c", "share_of_atoms": 0.556, "formation_energy_eV_per_atom": -3.155, "structure_is_from": "the Materials Project"}, {"formula": "CrF3", "space_group": "R-3c", "share_of_atoms": 0.444, "formation_energy_eV_per_atom": -3.044, "structure_is_from": "the Materials Project"}], "energy_above_that_mixture_meV_per_atom": -2}, "notes_on_the_results": {"notes": ["Through its 6 F, Li shares edges with 2 Cr, and corners with 4 Li (Li–F–Li 130°) and 4 Cr. Through its 6 F, Cr shares edges with 2 Li, and corners with 4 Li and 4 Cr (Cr–F–Cr 131°).", "Another structure of this formula, one built by analogy with a form of NaCrF₄, in space group P2_1/c, lies 2 meV per atom above the crystal, which counts as a tie, and has nearly the same volume.", "The magnetic order is undecided, since the lowest states are too close to rank with confidence.", "The gap depends on the order: in r²SCAN+U and on the same k-points, another state, with opposed spins and no net moment, has a gap that is 0.11 eV wider.", "Occupations of the d shells' natural orbitals, out of 1 for each spin, with U = 1 eV on Cr: Cr, majority 0.98, 0.97 × 2, 0.25, 0.23 and minority 0.20, 0.18, 0.08 × 3.", "The band gap is indirect, from a point near k = (0.5, 0, 0) to Γ. Both edges of the gap belong to the majority spin. The least direct gap within one spin lies at a point near k = (0.25, 0, 0). Here k is in the reciprocal axes of the conventional cell."]}, "run_times": {"relaxation_and_ground_state": ["The learned potential PET-OMat, first guess at the structure, which DFT may not use (12 atoms): 7 s on 4 vCPUs (AMD EPYC).", "r²SCAN+U single point, 11 runs: from 9 s (12 atoms, 45 k-points, light settings) to 40 s (12 atoms, 7×7×7 k-mesh, spin-polarised) on 4 vCPUs (Intel Xeon), summing to 3.8 min.", "r²SCAN+U single point, 3 runs (spin-polarised): from 7 s (48 atoms, 16 k-points, light settings) to 32 s (48 atoms, 96 k-points) on 16 vCPUs, summing to 67 s.", "r²SCAN+U relaxation (12 atoms, 4×4×4 k-mesh, spin-polarised, 7 steps): 25 s on 4 vCPUs (Intel Xeon).", "r²SCAN+U single point with band energies, 2 runs (12 atoms, 384 k-points, spin-polarised): 22 s (bands at 40 k-points) and 36 s (bands at 59 k-points) on 16 vCPUs (Intel Xeon).", "Together these used 50 vCPU-minutes."]}}